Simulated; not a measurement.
{"formula": "EuPb3", "space_group": "Pm-3m", "property": "plasma frequency and Fermi velocity", "method": {"name": "r²SCAN", "program": "The DFT code and BoltzTraP2 26.3.1", "known_error": "In our tests on 28 metals, its plasma frequencies missed the measured ones by 13% in the median and were mostly too high, most of all in the magnets Fe and FeSn, at 1.7 and 2.6 times the measured."}, "notes": ["The sums over the Fermi surface are at 300 K, without spin–orbit coupling. The plasma frequency is Drude's, unscreened. All electrons are taken to have one mean free path λ, which isn't calculated. Correlations that make electrons heavier are left out.", "These are the figures of the magnetic order that is given, and can change much with that order.", "The remaining notes are on the crystal's structure and ground state.", "r²SCAN puts Eu's filled 4f levels too high, which narrows the gap of a compound of divalent Eu or closes it, and its volume can be 5% too small.", "r²SCAN can choose the wrong magnetic order in a metal."], "caution": "Some of these results are doubtful; see the notes after them.", "structure": {"cell": {"a": 4.932}, "sites": [["Eu", "1a", 0, 0, 0], ["Pb", "3c", 0, 0.5, 0.5]], "relaxed_in": "r²SCAN", "starting_structure": "a measured one from the Crystallography Open Database"}, "values": {"plasma_frequency_eV": 3.65, "rms_fermi_velocity_1e5_m_per_s": 7.32, "resistivity_times_mean_free_path_1e-16_ohm_m2": 29.2}, "ground_state": {"method": "r²SCAN", "program": "dft", "energy_above_hull_meV_per_atom": 0, "magnetic_order": "antiferromagnetic"}, "notes_on_the_results": {"notes": ["A check of the slopes at some points suggests that the interpolation makes the plasma frequency about 4% too low.", "The remaining notes are on the crystal's structure and ground state.", "Learned potentials relaxed some other structures of this formula and put them higher, and DFT didn't calculate them, so one may still be lower.", "Spin–orbit coupling takes the ground state's density of states at the Fermi level from 0.27 to 0.40 per eV per atom."]}, "run_times": {"this_property": ["r²SCAN single point with band energies, 26 runs (8 atoms, 1,024 k-points, spin-polarised): from 13 s (bands at 40 k-points) to 61 s (bands at 1,002 k-points) on 16 vCPUs (AMD EPYC), summing to 19 min.", "BoltzTraP2, band interpolation and Boltzmann transport, 5 runs (8 atoms, 12 bands): from 9 s (40 irreducible k-points) to 42 s (1,372 irreducible k-points) on 4 vCPUs (Intel Xeon), summing to 99 s.", "BoltzTraP2, band interpolation and Boltzmann transport, 2 runs (8 atoms, 12 bands): 1.9 min (3,780 irreducible k-points) and 8.8 min (10,013 irreducible k-points) on 32 vCPUs (AMD EPYC).", "Together these used 11 vCPU-hours."]}}